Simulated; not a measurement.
{"formula": "Sr3CrNb2O9", "space_group": "P-3m1", "property": "magnetic ground state among collinear orders", "method": {"name": "r²SCAN+U (U = 1 eV on Cr)", "program": "dft", "known_error": "On oxides and halides with a U in our tests, it told rightly whether a magnet has a net moment or is an antiferromagnet in 158 of 184, missed measured ordered moments by 0.3 μB on average, and gave an order to 10 of 11 that really have none. Its competing phases and elements may have used any of our builds. Put on one zero, their energies agreed within 0.13 meV per atom in nine of ten, but about one magnetic run in fifty ended in another state."}, "notes": ["The moments are spins alone, and a site's is that within a sphere whose radius is about 0.4 of its atom's shortest bond."], "caution": "Some of these results are doubtful; see the notes after them.", "values": {"magnetic_order": "ferromagnetic", "kind_of_order_is_decided_in_this_method": true, "net_moment_μB_per_formula_unit": 2.0, "magnetisation_T": 0.12, "site_moments_μB": {"Cr": 2.27, "Nb": -0.19}, "spin_polarisation_at_fermi_level_percent": -100, "whole_band_gap_of_the_insulating_spin_eV": 2.66, "list_of_orders": [{"order": "parallel spins", "energy_meV_per_magnetic_atom": 0}, {"order": "spins opposed in none of the Cr–Cr pairs at 5.62 Å and half at 6.89 Å", "energy_meV_per_magnetic_atom": 45}, {"order": "spins opposed in none of the Cr–Cr pairs at 5.62 Å and all at 6.89 Å", "energy_meV_per_magnetic_atom": 115}, {"order": "spins opposed in 2/3 of the Cr–Cr pairs at 5.62 Å and all at 6.89 Å", "energy_meV_per_magnetic_atom": 130}]}, "structure": {"cell": {"a": 5.621, "c": 6.894}, "sites": [["Sr", "1a", 0, 0, 0], ["Sr", "2d", "1/3", "2/3", 0.3392], ["Cr", "1b", 0, 0, 0.5], ["Nb", "2d", "1/3", "2/3", 0.8244], ["O", "3e", 0.5, 0, 0], ["O", "6i", 0.1654, 0.8346, 0.6653]], "relaxed_in": "r²SCAN+U (U = 1 eV on Cr)", "starting_structure": "a calculated one from the Alexandria database"}, "ground_state": {"method": "r²SCAN+U", "program": "dft", "energy_above_hull_meV_per_atom": 14}, "notes_on_the_results": {"notes": ["By their coarse meshes of k-points, the list's energies can be several meV off.", "The polarisation is averaged over about 0.1 eV, and is negative since it favours the minority spin.", "The lowest calculated mixture of competing phases rests on the fitted energy of Cr, with which that metal's compounds are usually off by 0.1 eV for each of its atoms, and seldom by over 0.3. Alloys and other metal-rich compounds of Cr are left out in r²SCAN+U, and one of them might lower the mixture.", "The pairs that O bridges at over 140° are Cr–O–Nb at 3.94 Å (179°), all opposed; and Nb–O–Nb at 4.05 Å (180°), all parallel.", "This is the lowest state found from eight collinear starts. The list's distances and energies, per Cr, are from rougher runs with fewer k-points, on the structure relaxed from parallel spins. With the two compared states relaxed and with the full k-points, the best other state of short period (spins opposed in none of the pairs at 5.62 Å and all at 6.89 Å) lies 88 meV per Cr higher. An order that turns over less often, as with two layers up and two down, or unevenly, as with one spin in four, lies closer to parallel spins, at +52 meV per Cr with the full k-points, but isn't counted as the best other state. The list leaves out further states, from +161 up.", "The Cr ions lie on a symmetry axis and, by a rough count from the net moment, may have their d level partly filled. Uniform strains that split it led to no clearly lower state, but no run started from a Jahn–Teller distortion that alternates from ion to ion. So r²SCAN+U could have missed a gap that needs such a distortion, or an order of the orbitals or charges.", "The electrons with a U may settle in several states, and this is the lowest that a search found in this cell.", "The ground state's Fermi level lies about 0.8 eV above a gap of about 1.5 eV, with 1 electron between them for every 15 atoms. It is a half-metal, with its gap in the majority spin.", "The crystal comes out as a metal with its U, which suits insulators: a U favours moments, and an order of charges or orbitals that would open a gap can be missed."]}}